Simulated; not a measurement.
{"material": "ScPt2Si", "space_group": "Cmcm (63)", "method": "Plane-wave PAW DFT in our DFT code, on a perfect, fully ordered crystal, which may really be disordered, or stable only at another pressure or temperature. The main method, r²SCAN, relaxed it at 0 K within its space group, and searched its primitive cell for a lower electronic or magnetic state. Its Fermi surface is in r²SCAN, PBEsol, LAK (the meta-GGA of Lebeda, Aschebrock and Kümmel), HSE06 and r²SCAN with spin–orbit coupling, all from that structure and any moments, with no further search. Spin–orbit coupling is left out unless it's named. The interpolated bands were cut into sheets at a row of energies, for a thermal mean at 295 K, and Chambers's formula was summed over the electrons' semiclassical orbits on them, without magnetic breakdown. Except in any section on phonons, the scattering isn't calculated. Every state is assumed to have either the same mean free path λ or the same relaxation time, whose size then cancels from the weak-field Hall coefficient.", "definitions": "The Hall tensor R is that of E = (R B) × J, and is negative for electrons. Its mean is a third of its trace. The Hall density is 1/|eR|, from that mean, and counts the carriers only for a single round pocket. ρλ is the resistivity times an equal path, and its mean is that of the mean conductivity. The Hall mobility is the size of the mean R over the mean resistivity, so in an anisotropic metal it mixes directions. It's left out where the anisotropy is extreme, or puts it above the mobility for every choice of axes. The ballistic conductance is per area of the named plane. x lies along a, y in the plane of a and b, and z at right angles to both.", "tests": "Our tests, as shares of a Hall tensor's largest component (or of 0.5e-10 m³/C, if that is more), for assumed scattering: in the main method, finer meshes and sheets moved about 4,000 metals' tensors at 0 K by a median 0.3%, about one in 100 by over 10%, and the worst by 56%. Our own sum over the triangles stands in for the orbits where the usual sheets failed, where ρλ differs over tenfold between directions, or where the tensors at 0 and 295 K lie very far apart. In PBEsol, VASP with BoltzTraP2 repeated 131 cells of up to 8 atoms within a median 2.5% for equal paths and 5% for equal times, though a tenth were over about 20% off, and the worst 73%. The finer settings moved the mean transverse magnetoresistance at 100 T nm by a median 0.3% of itself and up to 20%, where it's over 0.001%. HSE06's k-mesh is twice as coarse as the others', and neither it nor the phonons' meshes were tested.", "lab_check": "Our Hall coefficients missed their lab check, which was fixed beforehand for equal paths. In 15 nonmagnetic compounds at room temperature, two of them silicides and none an aluminide, the main method's differed from the measured ones by a median 59%, with one sign wrong, and 5 of 14 elements' signs were wrong too. For equal times the compounds' differed by 57%, with no sign wrong. With the phonons' own scattering they differed by 39%, with no sign wrong, in the 14 that gave a value. Most of the measurements are of films or were read off figures, and three doubtful ones were left out. Other studies of three of our worst misses, which we looked for only afterwards, differ from those used by up to tenfold and lie nearer to ours, so these figures may overstate our errors up to twofold.", "doubts": ["Some of these results are doubtful; see the notes after them."], "with_the_phonons'_scattering": {"method": "The linearised Boltzmann equation was solved at 295 K, at each functional's own 0 K lattice and without spin–orbit coupling, with harmonic phonons and their couplings from density-functional perturbation theory. It leaves out thermal expansion, anharmonicity, defects and all other scattering. The mean free path is ρλ over the resistivity, averaged over three axes.", "by_method": {"r²SCAN": {"Hall_coefficient_1e-10_m3_C": {"field along a": 1.54, "field along b": 4.32, "field along c": 4.24, "mean": 3.37}, "resistivity_uohm_cm": {"along a": 19.3, "along b": 32.6, "along c": 52.2, "mean": 29.5}, "mean_free_path_nm": 7.91, "Hall_mobility_cm2_V_s": 11.0, "cell_lengths_A": [3.703, 9.838, 6.972]}}, "the_resistivity's_lab_check": "This method missed its lab check. At room temperature the main method differed from the measured phonon-limited resistivities of 10 compounds by a factor of 1.6 on average (7 too low). Studies of one compound can differ by 70%. It differed from 16 less certain values, most of which include defects' resistance, by a factor of 1.9 on average (15 too low)."}, "Hall_coefficient_at_295_K_for_assumed_scattering_1e-10_m3_C": {"r²SCAN": {"equal_mean_free_paths": {"field along a": -4.92, "field along b": 2.73, "field along c": 3.1, "mean": 0.303}, "equal_relaxation_times": {"field along a": -2.93, "field along b": 2.27, "field along c": 2.4, "mean": 0.579}}, "PBEsol": {"equal_mean_free_paths": {"field along a": -6.0, "field along b": 2.32, "field along c": 2.91, "mean": -0.256}, "equal_relaxation_times": {"field along a": -2.87, "field along b": 2.11, "field along c": 2.59, "mean": 0.608}}, "LAK": {"equal_mean_free_paths": {"field along a": -4.03, "field along b": 2.79, "field along c": 3.1, "mean": 0.618}, "equal_relaxation_times": {"field along a": -2.58, "field along b": 2.33, "field along c": 2.34, "mean": 0.697}}, "HSE06": {"equal_mean_free_paths": {"field along a": -2.56, "field along b": 1.5, "field along c": 2.68, "mean": 0.541}, "equal_relaxation_times": {"field along a": -1.96, "field along b": 2.17, "field along c": 1.65, "mean": 0.622}}, "r²SCAN with spin–orbit coupling": {"equal_mean_free_paths": {"field along a": -4.26, "field along b": 2.69, "field along c": 2.94, "mean": 0.458}, "equal_relaxation_times": {"field along a": -3.06, "field along b": 2.32, "field along c": 2.21, "mean": 0.49}}}, "its_mean_for_equal_paths": {"sign": "The methods disagree on its sign.", "range_across_methods_1e-10_m3_C": 0.874, "as_percent_of_their_mean_size": 200.0, "equal_times_give_the_opposite_sign_in": ["PBEsol"]}, "from_that_mean": {"LAK": {"sign": "as of holes", "Hall_density_1e22_per_cm3": 10.1, "Hall_density_per_atom": 1.6, "Hall_mobility_for_each_nm_of_path_cm2_V_s": 0.277}, "HSE06": {"sign": "as of holes", "Hall_density_1e22_per_cm3": 11.5, "Hall_density_per_atom": 1.83, "Hall_mobility_for_each_nm_of_path_cm2_V_s": 0.237}, "r²SCAN with spin–orbit coupling": {"sign": "as of holes", "Hall_density_1e22_per_cm3": 13.6, "Hall_density_per_atom": 2.16, "Hall_mobility_for_each_nm_of_path_cm2_V_s": 0.199}}, "by_band_in_r²SCAN_for_equal_paths": {"about": "The bands near the Fermi level, upwards in energy, but for those with next to no part. Two that a screw axis sticks together on a face of the zone count as one.", "bands": [{"percent_of_the_conductivity": 7.8, "part_of_the_mean_Hall_coefficient_1e-10_m3_C": 2.49}, {"percent_of_the_conductivity": 91.8, "part_of_the_mean_Hall_coefficient_1e-10_m3_C": -1.93}, {"percent_of_the_conductivity": 0.5, "part_of_the_mean_Hall_coefficient_1e-10_m3_C": -0.254}]}, "magnetoresistance": {"about": "The rise of the resistivity in a field, in % and to no finer than 0.001, for equal paths. It depends only on the field times the path. A mean is over fields and currents along x, y and z. These values have no lab check.", "transverse_mean": {"r²SCAN": {"100 T nm": 0.72, "1000 T nm": 23.0}, "PBEsol": {"100 T nm": 0.83, "1000 T nm": 24.0}, "LAK": {"100 T nm": 0.69, "1000 T nm": 23.0}, "HSE06": {"100 T nm": 0.69, "1000 T nm": 25.0}, "r²SCAN with spin–orbit coupling": {"100 T nm": 0.91, "1000 T nm": 34.0}}, "longitudinal_mean": {"r²SCAN": {"100 T nm": 0.25, "1000 T nm": 6.8}, "PBEsol": {"100 T nm": 0.28, "1000 T nm": 7.2}, "LAK": {"100 T nm": 0.25, "1000 T nm": 6.7}, "HSE06": {"100 T nm": 0.25, "1000 T nm": 6.6}, "r²SCAN with spin–orbit coupling": {"100 T nm": 0.19, "1000 T nm": 6.3}}, "in_r²SCAN_at_100_T_nm": {"field along x": {"current along x": 0.1, "current along y": 0.86, "current along z": 1.0}, "field along y": {"current along x": 0.18, "current along y": 0.22, "current along z": 1.1}, "field along z": {"current along x": 0.17, "current along y": 0.98, "current along z": 0.43}}}, "Fermi_surface": {"r²SCAN": {"rho_lambda_1e-16_ohm_m2": {"along a": 13.2, "along b": 33.8, "along c": 34.4, "mean": 22.3}, "mean_speed_1e5_m_s": 6.39, "ballistic_conductance_1e15_S_m2": {"(001)": 0.267, "(100)": 0.47, "(010)": 0.235, "(110)": 0.457, "(101)": 0.422, "(011)": 0.272, "(111)": 0.417}}, "PBEsol": {"rho_lambda_1e-16_ohm_m2": {"along a": 13.2, "along b": 33.4, "along c": 34.2, "mean": 22.2}, "mean_speed_1e5_m_s": 6.0, "ballistic_conductance_1e15_S_m2": {"(001)": 0.267, "(100)": 0.468, "(010)": 0.238, "(110)": 0.457, "(101)": 0.422, "(011)": 0.271, "(111)": 0.417}}, "LAK": {"rho_lambda_1e-16_ohm_m2": {"along a": 13.1, "along b": 34.2, "along c": 34.3, "mean": 22.3}, "mean_speed_1e5_m_s": 6.55, "ballistic_conductance_1e15_S_m2": {"(001)": 0.269, "(100)": 0.471, "(010)": 0.234, "(110)": 0.458, "(101)": 0.423, "(011)": 0.272, "(111)": 0.417}}, "HSE06": {"rho_lambda_1e-16_ohm_m2": {"along a": 12.5, "along b": 37.3, "along c": 40.3, "mean": 22.8}, "mean_speed_1e5_m_s": 7.71, "ballistic_conductance_1e15_S_m2": {"(001)": 0.249, "(100)": 0.48, "(010)": 0.219, "(110)": 0.465, "(101)": 0.43, "(011)": 0.251, "(111)": 0.422}}, "r²SCAN with spin–orbit coupling": {"rho_lambda_1e-16_ohm_m2": {"along a": 13.1, "along b": 35.7, "along c": 38.5, "mean": 23.0}, "mean_speed_1e5_m_s": 5.93, "ballistic_conductance_1e15_S_m2": {"(001)": 0.248, "(100)": 0.467, "(010)": 0.229, "(110)": 0.452, "(101)": 0.419, "(011)": 0.253, "(111)": 0.411}}}, "at_0_K": {"Hall_coefficient_1e-10_m3_C": {"r²SCAN": {"equal_mean_free_paths": {"field along a": -4.79, "field along b": 3.43, "field along c": 3.24, "mean": 0.624}, "equal_relaxation_times": {"field along a": -3.07, "field along b": 2.33, "field along c": 2.41, "mean": 0.557}}}, "largest_change_of_a_component_with_finer_meshes_and_sheets_in_r²SCAN": {"equal_mean_free_paths": {"1e-10_m3_C": 0.005, "percent_of_the_largest_component": 0.1}, "equal_relaxation_times": {"1e-10_m3_C": 0.007, "percent_of_the_largest_component": 0.2}}}, "copper_calculated_likewise": {"Hall_coefficient_at_295_K_1e-10_m3_C": {"with_the_phonons'_scattering": {"r²SCAN": -0.399, "PBEsol": -0.389, "RPBE": -0.477}, "equal_mean_free_paths": {"r²SCAN": -0.357, "PBEsol": -0.358, "LAK": -0.35, "HSE06": -0.375}, "equal_relaxation_times": {"r²SCAN": -0.452, "PBEsol": -0.453, "LAK": -0.444, "HSE06": -0.472}}, "transverse_magnetoresistance_at_100_T_nm_percent": {"r²SCAN": 0.027, "PBEsol": 0.027, "LAK": 0.027, "HSE06": 0.028}}, "structure_in_r²SCAN": {"conventional_cell": {"lengths_A": [3.703, 9.8376, 6.9719], "angles_deg": [90.0, 90.0, 90.0]}, "primitive_vectors_A": [[1.8515, -4.9188, 0.0], [1.8515, 4.9188, 0.0], [0.0, 0.0, 6.9719]], "fractional_sites": [["Sc", 0.951, 0.049, 0.25], ["Sc", 0.049, 0.951, 0.75], ["Pt", 0.639, 0.361, 0.048], ["Pt", 0.361, 0.639, 0.548], ["Pt", 0.639, 0.361, 0.452], ["Pt", 0.361, 0.639, 0.952], ["Si", 0.2324, 0.7676, 0.25], ["Si", 0.7676, 0.2324, 0.75]]}, "notes_on_the_results": {"doubts": ["In HSE06 the program warned of a possible lower state, with a gap or unpaired spins, though true metals can get that warning too. None was searched for.", "For a field along at least one axis, the Hall coefficient's sign depends on the scattering.", "In r²SCAN its bands' parts of the mean Hall coefficient for equal paths nearly cancel, so unequal scattering could change even its sign.", "In r²SCAN its ρλ differs 2.6-fold between directions, so a polycrystal's Hall coefficient can lie far from this mean."]}, "run_times": ["r²SCAN relaxation of the crystal, with a search for lower electronic states, in our DFT code (8 atoms): 221 s on 32 vCPUs (AMD EPYC).", "r²SCAN Fermi sheets at 295 K, with their orbits in a magnetic field, in our DFT code (8 atoms): 137 s on 16 vCPUs (AMD EPYC).", "r²SCAN Fermi sheets at 0 K, with their orbits in a magnetic field, in our DFT code, 2 runs (8 atoms): 33 to 139 s each on 16 vCPUs (AMD EPYC, Intel Xeon).", "PBEsol Fermi sheets at 295 K, with their orbits in a magnetic field, in our DFT code (8 atoms): 168 s on 16 vCPUs (Intel Xeon).", "LAK Fermi sheets at 295 K, with their orbits in a magnetic field, in our DFT code (8 atoms): 216 s on 16 vCPUs (AMD EPYC 9755).", "HSE06 Fermi sheets at 295 K, with their orbits in a magnetic field, in our DFT code (8 atoms): 113 s on 16 vCPUs (AMD EPYC).", "r²SCAN with spin–orbit coupling Fermi sheets at 295 K, with their orbits in a magnetic field, in our DFT code (8 atoms): 270 s on 16 vCPUs (Intel Xeon).", "r²SCAN phonons and their Hall coefficient, in our DFT code (8 atoms): 1,827 s on 32 vCPUs (AMD EPYC)."]}